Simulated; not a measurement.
{"material": "amorphous SiO₂/largely crystalline HfO₂ with an oxide layer of 75% Gd and 25% Th", "family": "dipole layers between amorphous silica and largely crystalline hafnia", "design": {"dopant": "Gd", "codopant": "Th", "share": 25}, "added_cations_1e14_per_cm2": {"Gd": 5.44, "Th": 1.81}, "method": "Learned potentials made this structure. NEP89 quenched the two films, and PET-MAD relaxed them, and then, with every mass set to 25 u, melted the middle of the stack at 5000 K, held it at 3200 K for 4.5 ps, cooled it to 1400 K in 9 ps and then to 100 K, and relaxed it. r²SCAN in VASP at 420 eV (PAW, Γ point, dipole correction) then relaxed it for up to 12 steps, towards 0.12 eV/Å. Atoms tagged 0 stayed where the potentials put them, and those tagged 2 moved as one body. A threshold shift is the vacuum step of a blank, which is the same stack with a layer of HfO₂, less this stack's. The learned potential is poor for open 4f shells, so it melted Y in place of Gd, and only the DFT relaxation tells the two apart. There Gd is trivalent, with its 4f electrons held in the core, so their levels are left out of the gap. Our DFT code has no PAW file of Eu, Gd or Yb with 4f in the core, so VASP calculated these cells. The undoped ones are our DFT code's.", "check_against_measurements": "This method missed its check: for six elements, differences between mean shifts were 0.32 V off, where 0.25 was allowed and predicting no change gives 0.44. That supports a large change's direction, and not its size. The other quantities are unchecked. Measured with Gd alone, in other stacks: about −0.35 V from a cap of unknown dose, though +0.11 V without the gate's silicon overlayer (Caraveo-Frescas et al., Applied Physics Letters, 2012). No measured shift was compared for Th.", "limits": "There is no silicon channel, gate metal or fixed charge, and the layer was put at the interface by hand. The potentials have no explicit long-range electrostatics. PET-MAD's energies favour large dipoles more than r²SCAN's do, so it probably exaggerates differences between layers. The slab's free faces can set its gap. The melt's height is fixed by an assumed volume for each oxide, which the added thickness mostly repeats.", "note": "This is one small glass. Its step scatters from glass to glass by 0.6 to 1.2 V, depending on the layer, so only the mean of many is a prediction. A state's shares are of its weight inside VASP's PAW spheres, and another division would give other shares.", "zero_of_the_shifts": "The blank only adds HfO₂ to HfO₂, which should shift nothing, yet its vacuum step lies 0.26 ± 0.05 V from that of the stack with no layer, for an unknown cause. So the zero of these shifts is unsure by about that much, and those from the blank were mostly more negative than the measured ones.", "threshold_shift_of_all_cells_V": {"mean": -0.355, "standard_error": 0.073, "cells": 128, "mean_from_the_stack_with_no_layer": -0.09}, "r2SCAN": {"vacuum_step_hafnia_less_silica_eV": -1.708, "slab_gap_eV": 3.888, "highest_filled_state_shares": {"O": 0.89, "Si": 0.0, "Hf": 0.04, "Gd": 0.01, "Th": 0.06}, "lowest_empty_state_shares": {"O": 0.15, "Si": 0.0, "Hf": 0.85, "Gd": 0.0, "Th": 0.0}, "threshold_shift_V": 0.418, "largest_force_left_eV_per_angstrom": 0.555, "dopants": {"Gd": {"effective_coordination_number": 5.16, "oxygen_bond_angstrom": 2.292, "share_of_its_oxygens_on_Si": 0.4, "share_of_its_oxygens_on_Hf": 0.64}, "Th": {"effective_coordination_number": 5.47, "oxygen_bond_angstrom": 2.358, "share_of_its_oxygens_on_Si": 0.27, "share_of_its_oxygens_on_Hf": 0.55}}, "Si_O_Si_bridges": 43, "oxygens_on_one_Si": 10, "O_O_bonds": 0}, "structure_from_the_learned_potentials": {"cell_angstrom": [10.5, 10.5, 29.0], "elements": "O O O Si O Si Si Si Si O O O Si O O Si O O Si O Si O O Si O Si O Si O Si O O O O O Si O O Si O Si O O O O O O Si O O O O O O O Si O Si Si Si Si O Si O O O O O Si O O O O Hf O Hf Hf O O O O O O O O O Hf Hf O O O Hf O Hf O O O O Hf O Hf O O O Hf O Hf Hf O O O O Hf Hf Hf O Hf Hf O Hf O O O Hf Hf Hf O O O Hf O Hf O O O O O O O O Hf O O O Gd O O O O O O O Gd Gd Gd O O O Gd O Th Gd O O Th", "tags": "101001111001011111000011000010001111110101010010000100011110101101010100221221221222211121211122222122112111212212211112111122121221112121111222111111111111111111111", "positions_angstrom": [[2.809, 5.52, 9.978], [8.64, 5.703, 7.352], [2.139, 9.76, 8.871], [5.654, 4.928, 6.542], [6.681, 10.021, 8.651], [5.373, 1.833, 9.056], [3.183, 5.701, 11.552], [1.029, 8.415, 11.6], [1.624, 4.81, 9.101], [6.353, 4.644, 7.988], [8.553, 8.902, 7.233], [1.598, 2.251, 12.297], [1.719, 0.686, 8.333], [7.404, 1.246, 14.095], [7.694, 7.181, 12.297], [9.721, 0.073, 10.843], [4.43, 3.003, 9.697], [9.94, 1.663, 10.909], [2.967, 1.622, 5.764], [2.766, 3.223, 5.452], [8.082, 9.222, 8.731], [2.188, 3.916, 7.821], [8.03, 7.992, 9.787], [0.914, 2.399, 10.836], [8.873, 7.211, 5.204], [7.969, 4.474, 8.198], [9.904, 9.843, 5.192], [2.728, 4.519, 6.406], [8.055, 2.702, 12.014], [0.227, 0.651, 5.734], [0.451, 7.987, 6.574], [4.494, 1.259, 5.27], [6.092, 4.172, 11.319], [9.258, 10.197, 9.346], [8.261, 4.329, 9.783], [2.904, 8.394, 9.133], [1.637, 1.623, 9.615], [6.001, 9.483, 11.23], [8.563, 2.838, 5.811], [3.586, 4.141, 11.945], [8.208, 5.837, 5.781], [6.81, 2.112, 9.817], [2.876, 1.287, 7.358], [4.909, 1.942, 12.224], [8.455, 3.114, 7.424], [5.592, 3.574, 5.676], [10.155, 7.615, 11.342], [9.53, 8.482, 6.02], [0.432, 0.506, 7.349], [6.58, 5.996, 5.734], [1.726, 0.815, 5.071], [2.211, 7.942, 10.569], [4.114, 5.325, 6.668], [0.811, 6.047, 8.36], [7.326, 1.817, 5.395], [8.566, 8.07, 11.356], [4.618, 0.524, 9.609], [4.712, 3.211, 11.292], [5.483, 9.663, 9.745], [1.43, 6.865, 7.108], [8.088, 2.673, 13.636], [1.761, 5.754, 5.957], [7.388, 3.324, 10.719], [0.792, 3.919, 10.191], [8.563, 4.352, 5.125], [6.92, 8.355, 20.234], [5.712, 1.647, 7.509], [4.503, 8.456, 9.31], [5.797, 2.002, 5.938], [0.697, 10.013, 11.326], [2.737, 7.598, 7.738], [9.898, 2.016, 5.43], [8.159, 3.159, 22.115], [9.633, 10.158, 23.5], [9.001, 3.536, 19.305], [9.634, 3.158, 23.5], [1.795, 8.408, 22.397], [4.597, 1.158, 18.952], [0.428, 4.906, 23.867], [2.908, 6.658, 22.112], [3.627, 3.611, 19.204], [5.629, 6.66, 21.918], [8.487, 1.409, 23.928], [3.236, 4.908, 23.926], [8.157, 6.661, 22.116], [1.082, 6.567, 17.899], [5.358, 2.995, 19.775], [5.658, 10.158, 19.774], [0.428, 8.409, 23.87], [7.564, 4.183, 14.042], [5.628, 10.158, 21.919], [5.363, 6.925, 19.741], [4.434, 8.662, 19.575], [0.338, 6.91, 19.735], [0.382, 3.157, 21.912], [5.677, 1.408, 23.875], [2.911, 3.158, 22.112], [8.488, 8.41, 23.929], [4.382, 3.157, 23.502], [1.631, 8.378, 20.312], [7.046, 1.409, 22.404], [3.235, 1.409, 23.925], [3.993, 6.222, 18.466], [8.884, 1.612, 16.892], [7.047, 4.909, 22.402], [9.543, 6.634, 14.577], [2.421, 4.953, 18.235], [0.822, 10.174, 19.649], [0.379, 10.157, 21.913], [6.378, 4.946, 20.154], [0.38, 6.659, 21.913], [8.489, 4.911, 23.927], [8.133, 8.309, 18.373], [7.044, 8.41, 22.405], [1.798, 4.907, 22.397], [1.728, 1.454, 20.298], [9.429, 4.717, 15.064], [3.602, 7.756, 13.563], [8.498, 4.939, 16.72], [4.379, 10.158, 23.503], [8.965, 8.703, 16.594], [6.638, 3.148, 18.229], [1.256, 4.966, 20.142], [7.778, 4.933, 18.516], [1.796, 1.409, 22.396], [9.633, 6.659, 23.5], [8.937, 6.445, 19.205], [5.677, 4.908, 23.872], [1.678, 10.44, 17.938], [4.38, 6.657, 23.502], [5.632, 3.157, 21.918], [8.119, 1.644, 18.625], [1.252, 3.195, 18.043], [9.842, 8.772, 19.292], [3.235, 8.408, 23.924], [6.582, 6.792, 18.023], [0.428, 1.409, 23.868], [6.79, 1.449, 20.338], [3.315, 4.456, 16.55], [9.803, 1.128, 19.588], [0.371, 2.949, 19.797], [2.907, 10.159, 22.112], [8.156, 10.159, 22.116], [5.676, 8.408, 23.877], [2.806, 1.692, 17.581], [2.862, 7.315, 15.389], [5.41, 7.499, 14.438], [0.885, 4.909, 15.31], [9.58, 2.704, 14.273], [0.431, 9.945, 14.952], [2.216, 6.018, 12.801], [3.858, 9.78, 13.508], [9.008, 0.197, 15.456], [4.679, 6.274, 16.228], [1.927, 0.402, 13.66], [1.596, 8.496, 13.114], [2.673, 1.809, 15.239], [4.45, 6.674, 11.904], [5.766, 0.149, 12.927], [8.682, 9.718, 11.806], [0.557, 7.697, 15.626], [6.255, 5.861, 13.102], [4.628, 4.995, 14.421], [7.198, 10.187, 18.372], [2.657, 3.951, 14.363]]}, "structure_after_r2SCAN": {"cell_angstrom": [10.5, 10.5, 29.0], "elements": "O O O Si O Si Si Si Si O O O Si O O Si O O Si O Si O O Si O Si O Si O Si O O O O O Si O O Si O Si O O O O O O Si O O O O O O O Si O Si Si Si Si O Si O O O O O Si O O O O Hf O Hf Hf O O O O O O O O O Hf Hf O O O Hf O Hf O O O O Hf O Hf O O O Hf O Hf Hf O O O O Hf Hf Hf O Hf Hf O Hf O O O Hf Hf Hf O O O Hf O Hf O O O O O O O O Hf O O O Gd O O O O O O O Gd Gd Gd O O O Gd O Th Gd O O Th", "tags": "101001111001011111000011000010001111110101010010000100011110101101010100221221221222211121211122222122112111212212211112111122121221112121111222111111111111111111111", "positions_angstrom": [[2.822, 5.484, 9.942], [8.64, 5.703, 7.352], [2.162, 9.78, 8.891], [5.654, 4.928, 6.542], [6.681, 10.021, 8.651], [5.412, 1.861, 9.072], [3.138, 5.665, 11.521], [0.938, 8.4, 11.531], [1.609, 4.806, 9.082], [6.353, 4.644, 7.988], [8.553, 8.902, 7.233], [1.496, 2.337, 12.242], [1.719, 0.686, 8.333], [7.558, 1.341, 14.052], [7.544, 7.252, 12.274], [9.67, 0.075, 10.811], [4.465, 3.02, 9.737], [9.874, 1.662, 10.866], [2.967, 1.622, 5.764], [2.766, 3.223, 5.452], [8.082, 9.222, 8.731], [2.188, 3.916, 7.821], [7.974, 7.977, 9.756], [0.824, 2.437, 10.782], [8.873, 7.211, 5.204], [7.969, 4.474, 8.198], [9.904, 9.843, 5.192], [2.728, 4.519, 6.406], [8.226, 2.975, 12.031], [0.227, 0.651, 5.734], [0.451, 7.987, 6.574], [4.494, 1.259, 5.27], [6.086, 4.192, 11.383], [9.267, 10.18, 9.312], [8.25, 4.386, 9.777], [2.896, 8.396, 9.131], [1.578, 1.652, 9.59], [5.97, 9.551, 11.251], [8.563, 2.838, 5.811], [3.565, 4.126, 11.968], [8.208, 5.837, 5.781], [6.845, 2.143, 9.869], [2.876, 1.287, 7.358], [4.964, 1.913, 12.254], [8.455, 3.114, 7.424], [5.592, 3.574, 5.676], [10.051, 7.603, 11.332], [9.53, 8.482, 6.02], [0.432, 0.506, 7.349], [6.58, 5.996, 5.734], [1.726, 0.815, 5.071], [2.125, 7.913, 10.522], [4.114, 5.325, 6.668], [0.811, 6.047, 8.36], [7.326, 1.817, 5.395], [8.46, 8.085, 11.327], [4.622, 0.555, 9.587], [4.723, 3.202, 11.348], [5.47, 9.692, 9.751], [1.43, 6.865, 7.108], [8.145, 2.804, 13.632], [1.761, 5.754, 5.957], [7.4, 3.4, 10.743], [0.715, 3.95, 10.141], [8.563, 4.352, 5.125], [6.066, 9.205, 19.972], [5.712, 1.647, 7.509], [4.484, 8.465, 9.367], [5.797, 2.002, 5.938], [0.646, 10.008, 11.281], [2.737, 7.598, 7.738], [9.898, 2.016, 5.43], [7.275, 4.014, 21.813], [8.749, 11.013, 23.198], [8.127, 4.36, 19.109], [8.75, 4.013, 23.198], [0.911, 9.263, 22.095], [3.784, 1.961, 18.733], [-0.455, 5.761, 23.566], [2.025, 7.513, 21.81], [2.666, 4.334, 19.07], [4.746, 7.515, 21.616], [7.604, 2.264, 23.626], [2.352, 5.763, 23.624], [7.273, 7.516, 21.814], [0.396, 7.348, 17.611], [4.464, 3.831, 19.532], [4.906, 10.973, 19.48], [-0.456, 9.264, 23.568], [7.42, 4.185, 14.147], [4.744, 11.013, 21.617], [4.493, 7.768, 19.447], [3.647, 9.508, 19.168], [-0.407, 7.732, 19.427], [-0.502, 4.012, 21.61], [4.793, 2.263, 23.573], [2.027, 4.013, 21.81], [7.604, 9.265, 23.627], [3.498, 4.012, 23.2], [0.798, 9.263, 20.003], [6.162, 2.264, 22.102], [2.351, 2.264, 23.623], [3.242, 6.817, 18.226], [8.216, 2.788, 16.646], [6.163, 5.764, 22.1], [8.989, 6.593, 14.602], [1.606, 5.616, 17.861], [-0.176, 11.027, 19.413], [-0.505, 11.012, 21.611], [5.542, 5.783, 19.946], [-0.504, 7.514, 21.611], [7.605, 5.766, 23.626], [7.354, 9.12, 18.085], [6.16, 9.265, 22.103], [0.914, 5.762, 22.095], [0.835, 2.267, 19.995], [8.954, 4.8, 15.442], [3.465, 7.814, 13.545], [7.473, 5.565, 16.559], [3.495, 11.013, 23.201], [8.349, 9.449, 16.446], [5.715, 4.051, 17.979], [0.436, 5.798, 19.823], [6.966, 5.795, 18.389], [0.912, 2.264, 22.094], [8.749, 7.514, 23.198], [8.228, 7.263, 18.866], [4.793, 5.763, 23.57], [0.308, 11.427, 17.537], [3.496, 7.512, 23.2], [4.748, 4.012, 21.616], [7.23, 2.557, 18.279], [0.321, 3.97, 17.784], [8.941, 9.574, 19.176], [2.351, 9.263, 23.622], [5.804, 7.586, 17.847], [-0.456, 2.264, 23.566], [5.936, 2.313, 20.046], [2.797, 4.579, 16.54], [8.849, 1.984, 19.342], [-0.527, 3.773, 19.537], [2.023, 11.014, 21.811], [7.273, 11.014, 21.814], [4.792, 9.263, 23.575], [2.023, 2.438, 17.444], [2.555, 7.3, 15.256], [5.21, 7.572, 14.476], [0.465, 5.352, 15.539], [9.6, 2.968, 14.377], [0.222, 10.08, 14.724], [2.0, 5.962, 12.638], [3.764, 9.822, 13.491], [9.234, 0.885, 15.788], [4.407, 6.308, 16.198], [1.849, 0.514, 13.577], [1.466, 8.457, 13.059], [2.159, 2.102, 15.163], [4.327, 6.697, 11.951], [5.848, 0.118, 13.035], [8.615, 9.726, 11.748], [0.175, 7.813, 15.243], [6.191, 5.92, 13.235], [4.282, 5.074, 14.384], [6.457, 11.056, 18.08], [2.224, 4.234, 14.311]]}, "run_times": ["melt and quench of 2 cells with the learned potential PET-MAD, 64 runs (165 atoms): 2,091 to 6,829 s each on 4 vCPUs (AMD EPYC, Intel Xeon).", "r²SCAN relaxation in VASP, 128 runs (165 atoms): 1,042 to 4,880 s each on 16 vCPUs (AMD EPYC, Intel Xeon).", "HSE06 single point in VASP, 4 runs (165 atoms): 1,781 to 2,546 s each on 16 vCPUs (AMD EPYC)."]}